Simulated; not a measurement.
{"material": "amorphous SiO₂/largely crystalline HfO₂ with an oxide layer of 75% Ga and 25% Eu", "family": "dipole layers between amorphous silica and largely crystalline hafnia", "design": {"dopant": "Eu", "codopant": "Ga", "share": 75}, "added_cations_1e14_per_cm2": {"Eu": 1.81, "Ga": 5.44}, "method": "Learned potentials made this structure. NEP89 quenched the two films, and PET-MAD relaxed them, and then, with every mass set to 25 u, melted the middle of the stack at 5000 K, held it at 3200 K for 4.5 ps, cooled it to 1400 K in 9 ps and then to 100 K, and relaxed it. r²SCAN in VASP at 420 eV (PAW, Γ point, dipole correction) then relaxed it for up to 12 steps, towards 0.12 eV/Å. Atoms tagged 0 stayed where the potentials put them, and those tagged 2 moved as one body. A threshold shift is the vacuum step of a blank, which is the same stack with a layer of HfO₂, less this stack's. The learned potential is poor for open 4f shells, so it melted Y in place of Eu, and only the DFT relaxation tells the two apart. There Eu is trivalent, with its 4f electrons held in the core, so their levels are left out of the gap. Our DFT code has no PAW file of Eu, Gd or Yb with 4f in the core, so VASP calculated these cells. The undoped ones are our DFT code's.", "check_against_measurements": "This method missed its check: for six elements, differences between mean shifts were 0.32 V off, where 0.25 was allowed and predicting no change gives 0.44. That supports a large change's direction, and not its size. The other quantities are unchecked. No measured shift was compared for Eu. No measured shift was compared for Ga.", "limits": "There is no silicon channel, gate metal or fixed charge, and the layer was put at the interface by hand. The potentials have no explicit long-range electrostatics. PET-MAD's energies favour large dipoles more than r²SCAN's do, so it probably exaggerates differences between layers. The slab's free faces can set its gap. The melt's height is fixed by an assumed volume for each oxide, which the added thickness mostly repeats.", "note": "This is one small glass. Its step scatters from glass to glass by 0.6 to 1.2 V, depending on the layer, so only the mean of many is a prediction. A state's shares are of its weight inside VASP's PAW spheres, and another division would give other shares.", "zero_of_the_shifts": "The blank only adds HfO₂ to HfO₂, which should shift nothing, yet its vacuum step lies 0.26 ± 0.05 V from that of the stack with no layer, for an unknown cause. So the zero of these shifts is unsure by about that much, and those from the blank were mostly more negative than the measured ones. This layer's mean shift is negative from the blank and positive from the stack with no layer, so the calculation doesn't show which way it moves a threshold.", "threshold_shift_of_all_cells_V": {"mean": -0.096, "standard_error": 0.076, "cells": 128, "mean_from_the_stack_with_no_layer": 0.169}, "r2SCAN": {"vacuum_step_hafnia_less_silica_eV": -0.697, "slab_gap_eV": 4.092, "highest_filled_state_shares": {"O": 0.95, "Si": 0.0, "Hf": 0.05, "Ga": 0.0, "Eu": 0.0}, "lowest_empty_state_shares": {"O": 0.44, "Si": 0.08, "Hf": 0.13, "Ga": 0.31, "Eu": 0.04}, "threshold_shift_V": -0.301, "largest_force_left_eV_per_angstrom": 0.299, "dopants": {"Eu": {"effective_coordination_number": 5.41, "oxygen_bond_angstrom": 2.291, "share_of_its_oxygens_on_Si": 0.0, "share_of_its_oxygens_on_Hf": 0.9}, "Ga": {"effective_coordination_number": 3.9, "oxygen_bond_angstrom": 1.844, "share_of_its_oxygens_on_Si": 0.45, "share_of_its_oxygens_on_Hf": 0.55}}, "Si_O_Si_bridges": 42, "oxygens_on_one_Si": 12, "O_O_bonds": 0}, "structure_from_the_learned_potentials": {"cell_angstrom": [10.5, 10.5, 29.0], "elements": "O O Si Si Si Si O Si O O O Si O O O O O O O O Si Si Si Si O O O O O O O Si O O O O O O Si O Si O O O Si Si Si Si O O Si Si Si O O O Si O O O O O O Si Si Si O O O O O O Hf O O O Hf O Hf O O Hf Hf O Hf O O O O Hf O Hf Hf O O O O O O O O O O O O O O O O Hf O O Hf Hf O Hf O O O O Hf Hf Hf O Hf Hf Hf Hf O O O O O O Hf O O O O Hf Hf O O Hf O Ga Ga O O O Eu Ga Eu Ga O O Ga Ga O O O O O O", "tags": "01000011111001110101001001000010001001101101101111101111101100010011000011211122222122212221112211222121211111121222211212121221121122211211212111111111111111111111", "positions_angstrom": [[1.488, 1.186, 7.16], [3.738, 1.346, 10.32], [5.208, 3.607, 6.505], [2.001, 6.512, 8.725], [0.108, 1.765, 7.855], [2.524, 10.424, 6.935], [0.496, 3.167, 11.388], [7.154, 2.515, 10.944], [4.251, 10.488, 12.522], [4.035, 8.445, 17.855], [8.386, 3.447, 11.825], [10.142, 4.735, 8.155], [2.964, 9.984, 8.453], [9.6, 9.532, 10.775], [4.812, 9.45, 10.238], [3.894, 0.43, 18.081], [0.076, 7.246, 5.361], [0.142, 9.997, 13.222], [6.92, 10.474, 6.373], [4.416, 7.62, 12.046], [5.449, 0.636, 6.707], [6.545, 5.991, 6.646], [5.21, 6.18, 11.936], [3.738, 6.014, 6.37], [5.057, 3.62, 8.121], [5.837, 2.027, 11.758], [7.717, 6.801, 5.89], [5.443, 2.107, 6.028], [2.614, 6.814, 5.537], [1.752, 9.341, 6.003], [2.041, 6.904, 10.266], [5.653, 4.68, 9.184], [9.348, 0.839, 7.346], [1.266, 7.563, 7.729], [6.474, 9.168, 12.416], [9.539, 5.99, 7.334], [3.376, 6.123, 7.954], [2.113, 5.385, 12.455], [0.444, 2.875, 15.647], [9.103, 8.836, 6.476], [4.944, 9.17, 11.823], [10.307, 1.116, 9.382], [10.342, 3.314, 7.375], [6.7, 3.648, 9.914], [5.878, 4.564, 14.45], [9.23, 7.217, 6.29], [4.249, 1.534, 11.883], [7.316, 7.895, 12.974], [4.955, 5.442, 10.478], [9.283, 4.246, 9.457], [9.785, 4.122, 10.998], [4.172, 0.146, 9.332], [1.2, 6.373, 11.591], [7.345, 5.284, 14.741], [8.885, 8.054, 12.789], [0.839, 7.815, 12.242], [10.129, 8.909, 12.194], [7.96, 9.428, 8.57], [3.269, 2.531, 12.654], [7.889, 1.182, 10.344], [6.523, 4.466, 6.079], [3.907, 4.44, 5.942], [3.986, 0.092, 6.187], [8.959, 0.091, 9.723], [1.427, 7.761, 6.113], [8.323, 10.082, 7.144], [4.995, 5.172, 13.209], [10.209, 5.653, 11.4], [5.176, 6.732, 6.179], [1.083, 5.178, 8.765], [6.45, 5.825, 8.297], [5.37, 0.556, 8.326], [7.502, 1.852, 19.444], [2.315, 5.699, 19.928], [7.444, 4.281, 21.817], [9.365, 3.424, 15.973], [8.418, 3.316, 14.084], [8.954, 5.577, 19.849], [7.445, 8.062, 23.196], [0.449, 6.815, 21.614], [3.944, 4.287, 21.826], [5.695, 5.397, 22.1], [3.943, 8.065, 23.201], [9.131, 8.105, 19.609], [5.695, 0.153, 22.108], [0.444, 4.286, 21.826], [9.194, 1.516, 23.588], [7.333, 3.275, 17.906], [2.193, 1.521, 23.596], [3.944, 2.817, 23.22], [5.695, 1.518, 23.586], [0.417, 6.984, 19.502], [7.439, 7.011, 19.471], [7.342, 0.431, 18.024], [2.195, 9.213, 23.633], [2.194, 3.965, 23.639], [2.238, 9.189, 16.108], [2.06, 2.979, 19.592], [9.191, 3.961, 23.638], [0.447, 9.54, 21.816], [3.937, 1.568, 21.633], [6.466, 3.095, 14.152], [2.193, 6.77, 23.579], [5.776, 8.23, 19.68], [7.443, 1.563, 21.631], [7.282, 8.297, 17.37], [1.263, 3.256, 16.959], [5.715, 5.649, 19.929], [8.556, 1.454, 13.955], [5.654, 4.32, 18.301], [9.177, 0.525, 19.995], [3.932, 6.816, 21.616], [5.63, 9.789, 18.319], [0.446, 8.063, 23.201], [5.696, 9.209, 23.628], [2.194, 0.159, 22.114], [7.444, 9.536, 21.81], [0.398, 5.383, 18.295], [7.251, 5.763, 17.738], [3.943, 9.54, 21.816], [2.186, 9.648, 18.198], [0.444, 2.816, 23.22], [3.886, 1.849, 19.523], [9.196, 6.766, 23.568], [0.482, 1.705, 19.558], [9.194, 5.397, 22.1], [2.194, 5.403, 22.105], [3.964, 7.124, 19.52], [5.669, 0.455, 19.984], [5.698, 3.963, 23.639], [5.057, 4.636, 15.847], [0.516, 8.222, 17.816], [5.693, 6.769, 23.566], [0.446, 1.568, 21.633], [7.444, 2.814, 23.216], [4.067, 5.801, 17.96], [9.442, 2.93, 19.101], [9.193, 9.206, 23.626], [3.967, 3.259, 18.001], [9.054, 4.534, 17.845], [9.196, 0.153, 22.109], [2.193, 8.197, 19.663], [7.443, 6.81, 21.612], [2.278, 4.495, 18.148], [4.47, 7.412, 15.085], [3.882, 6.045, 16.044], [4.021, 8.944, 15.88], [0.573, 0.395, 18.063], [0.594, 3.598, 14.175], [5.708, 2.929, 19.788], [9.227, 9.696, 18.1], [7.199, 9.417, 15.756], [0.747, 7.382, 15.847], [7.663, 6.66, 16.038], [2.231, 0.424, 20.01], [5.522, 10.022, 16.088], [1.758, 3.572, 12.681], [9.86, 0.355, 14.572], [9.004, 9.718, 15.779], [2.11, 5.802, 16.281], [0.572, 1.301, 15.467], [9.412, 6.291, 16.336], [6.792, 6.599, 12.15], [7.143, 7.906, 14.63]]}, "structure_after_r2SCAN": {"cell_angstrom": [10.5, 10.5, 29.0], "elements": "O O Si Si Si Si O Si O O O Si O O O O O O O O Si Si Si Si O O O O O O O Si O O O O O O Si O Si O O O Si Si Si Si O O Si Si Si O O O Si O O O O O O Si Si Si O O O O O O Hf O O O Hf O Hf O O Hf Hf O Hf O O O O Hf O Hf Hf O O O O O O O O O O O O O O O O Hf O O Hf Hf O Hf O O O O Hf Hf Hf O Hf Hf Hf Hf O O O O O O Hf O O O O Hf Hf O O Hf O Ga Ga O O O Eu Ga Eu Ga O O Ga Ga O O O O O O", "tags": "01000011111001110101001001000010001001101101101111101111101100010011000011211122222122212221112211222121211111121222211212121221121122211211212111111111111111111111", "positions_angstrom": [[1.488, 1.186, 7.16], [3.727, 1.354, 10.3], [5.208, 3.607, 6.505], [2.001, 6.512, 8.725], [0.108, 1.765, 7.855], [2.524, 10.424, 6.935], [0.488, 3.137, 11.231], [7.13, 2.496, 10.929], [4.172, 10.488, 12.504], [3.886, 8.77, 17.586], [8.361, 3.45, 11.772], [10.142, 4.735, 8.155], [2.964, 9.984, 8.453], [9.612, 9.571, 10.821], [4.812, 9.452, 10.213], [3.733, 0.761, 17.798], [0.076, 7.246, 5.361], [0.107, 9.773, 13.387], [6.92, 10.474, 6.373], [4.311, 7.644, 11.967], [5.449, 0.636, 6.707], [6.545, 5.991, 6.646], [5.094, 6.208, 11.831], [3.738, 6.014, 6.37], [5.057, 3.62, 8.121], [5.815, 1.998, 11.741], [7.717, 6.801, 5.89], [5.443, 2.107, 6.028], [2.614, 6.814, 5.537], [1.752, 9.341, 6.003], [1.995, 6.958, 10.249], [5.653, 4.68, 9.184], [9.348, 0.839, 7.346], [1.266, 7.563, 7.729], [6.414, 9.2, 12.342], [9.539, 5.99, 7.334], [3.376, 6.123, 7.954], [2.14, 5.348, 12.341], [0.287, 3.054, 15.453], [9.103, 8.836, 6.476], [4.87, 9.181, 11.796], [10.311, 1.104, 9.377], [10.342, 3.314, 7.375], [6.672, 3.66, 9.937], [5.76, 4.604, 14.309], [9.23, 7.217, 6.29], [4.216, 1.538, 11.871], [7.219, 7.897, 12.86], [4.859, 5.452, 10.394], [9.236, 4.267, 9.422], [9.752, 4.104, 10.954], [4.172, 0.146, 9.332], [1.182, 6.342, 11.55], [7.27, 5.302, 14.424], [8.798, 7.981, 12.705], [0.791, 7.74, 12.276], [10.084, 8.834, 12.201], [7.96, 9.428, 8.57], [3.221, 2.532, 12.621], [7.88, 1.19, 10.303], [6.523, 4.466, 6.079], [3.907, 4.44, 5.942], [3.986, 0.092, 6.187], [8.963, 0.093, 9.723], [1.427, 7.761, 6.113], [8.323, 10.082, 7.144], [4.88, 5.176, 13.069], [10.196, 5.626, 11.365], [5.176, 6.732, 6.179], [1.083, 5.178, 8.765], [6.45, 5.825, 8.297], [5.37, 0.556, 8.326], [7.324, 2.204, 19.17], [2.168, 6.057, 19.642], [7.262, 4.645, 21.515], [9.202, 3.524, 15.793], [8.271, 3.33, 13.994], [8.676, 5.864, 19.52], [7.263, 8.426, 22.894], [0.268, 7.18, 21.313], [3.763, 4.651, 21.525], [5.513, 5.762, 21.798], [3.761, 8.429, 22.9], [9.004, 8.365, 19.367], [5.513, 0.518, 21.807], [0.263, 4.65, 21.524], [9.012, 1.88, 23.287], [7.18, 3.655, 17.682], [2.012, 1.885, 23.294], [3.762, 3.181, 22.918], [5.513, 1.882, 23.285], [0.314, 7.339, 19.207], [7.227, 7.394, 19.164], [7.143, 0.832, 17.75], [2.013, 9.577, 23.331], [2.013, 4.33, 23.338], [2.096, 9.546, 15.842], [1.892, 3.32, 19.306], [9.009, 4.326, 23.336], [0.266, 9.904, 21.515], [3.755, 1.932, 21.331], [6.308, 3.107, 14.143], [2.011, 7.135, 23.278], [5.563, 8.589, 19.484], [7.261, 1.928, 21.329], [7.057, 8.722, 17.382], [1.147, 3.548, 16.688], [5.539, 6.012, 19.629], [8.424, 1.471, 13.708], [5.474, 4.657, 18.04], [9.004, 0.882, 19.728], [3.751, 7.18, 21.314], [5.482, 10.115, 18.077], [0.265, 8.427, 22.899], [5.515, 9.573, 23.326], [2.013, 0.523, 21.812], [7.263, 9.9, 21.508], [0.251, 5.663, 18.114], [7.043, 6.12, 17.422], [3.761, 9.904, 21.515], [2.032, 10.001, 17.915], [0.263, 3.18, 22.919], [3.719, 2.18, 19.23], [9.014, 7.13, 23.266], [0.331, 2.048, 19.287], [9.013, 5.761, 21.798], [2.012, 5.767, 21.803], [3.801, 7.472, 19.249], [5.493, 0.808, 19.709], [5.516, 4.327, 23.337], [4.99, 4.945, 15.691], [0.392, 8.536, 17.521], [5.511, 7.133, 23.265], [0.264, 1.932, 21.332], [7.263, 3.178, 22.915], [3.886, 6.132, 17.675], [9.285, 3.245, 18.859], [9.012, 9.571, 23.324], [3.792, 3.595, 17.735], [8.899, 4.872, 17.703], [9.014, 0.517, 21.808], [2.037, 8.555, 19.387], [7.261, 7.174, 21.311], [2.115, 4.827, 17.878], [4.259, 7.712, 14.772], [3.724, 6.337, 15.764], [3.87, 9.247, 15.619], [0.442, 0.745, 17.794], [0.402, 3.713, 13.95], [5.522, 3.265, 19.504], [9.064, 10.023, 17.894], [7.039, 9.523, 15.614], [0.577, 7.784, 15.437], [7.568, 6.623, 15.695], [2.066, 0.772, 19.726], [5.403, 10.268, 15.82], [1.695, 3.558, 12.576], [9.747, 0.472, 14.419], [8.841, 9.809, 15.564], [1.936, 6.126, 15.996], [0.459, 1.48, 15.252], [9.312, 6.474, 16.117], [6.677, 6.632, 12.012], [6.991, 7.955, 14.518]]}, "run_times": ["melt and quench of 2 cells with the learned potential PET-MAD, 64 runs (164 atoms): 3,142 to 5,667 s each on 4 vCPUs (AMD EPYC).", "r²SCAN relaxation in VASP, 128 runs (164 atoms): 1,102 to 7,473 s each on 16 vCPUs (AMD EPYC, Intel Xeon).", "HSE06 single point in VASP, 4 runs (164 atoms): 1,458 to 1,995 s each on 16 vCPUs (AMD EPYC, Intel Xeon)."]}